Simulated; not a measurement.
{"formula": "Cu2In2TeS3", "space_group": "C2", "property": "large polarons", "method": {"name": "r²SCAN, by Fröhlich's model and Feynman's solution of it, from the band masses, the Born charges and the vibrations at Γ", "program": "dft", "known_error": "In our tests on six simple semiconductors and halides, the electrons' coupling lay within 20% of the value that follows from measurements in five (listed by Devreese, arXiv:cond-mat/0004497) and was half of it in CuCl (whose measured phonon we took from memory), and holes, edges of d or f bands and compounds of Pb, Bi or Po weren't tested."}, "notes": ["Spin–orbit coupling is left out. Where an edge is made of the levels of In or Te, other than s levels, it can change that carrier's mass severalfold, and the other values change with the mass.", "Masses are in electron masses, at the polar phonons' energy from each band edge, and α is the Fröhlich coupling. The model leaves out short-range forces, which can trap a carrier whatever its α.", "The remaining notes are on the crystal's structure and ground state.", "The ground state's two gaps alone don't show whether spin–orbit coupling has inverted the bands.", "r²SCAN puts Cu's and Ag's filled d levels too high, so such a compound's gap is typically 0.6 to 1.1 eV too narrow, and can close."], "caution": "Some of these results are doubtful; see the notes after them.", "structure": {"cell": {"a": 12.778, "b": 5.715, "c": 5.678, "beta": 116.22}, "sites": [["Cu", "4c", 0.1382, 0, 0.415], ["In", "4c", 0.1297, 0.4597, 0.8648], ["Te", "2a", 0, 0.7695, 0], ["S", "2b", 0, 0.1974, 0.5], ["S", "4c", 0.2498, 0.7282, 0.7255]], "relaxed_in": "r²SCAN", "starting_structure": "a calculated one from the Open Quantum Materials Database"}, "values": {"electron_frohlich_coupling": 0.131, "electron_polaron_binding_meV": 4.1, "electron_polaron_mass_m_e": 0.081, "hole_frohlich_coupling": 0.4, "hole_polaron_binding_meV": 13, "hole_polaron_mass_m_e": 0.78, "mean_longitudinal_polar_phonon_meV": 31}, "ground_state": {"method": "r²SCAN", "program": "dft", "energy_above_hull_meV_per_atom": 29, "magnetic_order": "none"}, "notes_on_the_results": {"notes": ["ε∞ is 10.14 and ε₀ is 13.2, and 1/ε∞ − 1/ε₀, as a mean over directions, is 0.0229. The longitudinal polar modes that screen most lie between 22 and 39 meV.", "Electrons, at Γ: the conductivity mass is 0.079, and α uses ⟨√m⟩² = 0.074. Summed over the polar modes, α is 0.13, and with a mean phonon of 31 meV the length √(ħ/2mω) is 40.6 Å. The polaron is bound by 4.1 meV, and its mass is 0.081.", "Holes, at Γ: the conductivity mass is 0.72, and α uses ⟨√m⟩² = 0.71, over 2 bands. Summed over the polar modes, α is 0.40, and with a mean phonon of 32 meV the length √(ħ/2mω) is 13.0 Å. The polaron is bound by 12.7 meV, and its mass is 0.78. With the band's anisotropy, the coupling adds to the polaron's mass, to first order, as α = 0.49 would in a round band. By direction and band, the masses run from about 0.12 to 2.7 or more, so one mass stands for them only roughly.", "Each band within 0.12 eV of an edge is calculated out to 0.4 Å⁻¹ from it, and interpolated smoothly between the calculated directions. The conductivity mass is from the carriers' mean squared speed in those bands, by Boltzmann's weights. Their kT is set to two fifths of the phonons' energy, so that a parabolic band's current would be carried at that energy.", "For the coupling and the range of masses, a band is taken as a parabola in each direction, which understates α and the polaron's mass where it flattens further out. Where it doesn't reach the phonons' energy, the parabola is fitted where it comes nearest to that, and is rough. In the coupling, a split-off band counts by its Boltzmann factor at 300 K, or is left out if it's over 0.04 eV away and flat in some direction. A polaron's mass is the conductivity mass times the factor that Feynman's whole solution gives for the ellipsoid that best fits its band.", "With so narrow a calculated gap, ε∞ and a light band's mass can be far off, and the polarons' values with them.", "Spin–orbit coupling may invert the bands, and these values, which leave it out, could then be far off."]}, "run_times": {"this_property": ["r²SCAN DFPT Γ-point phonons, permittivity and Born charges with their ground state (8 atoms, 200 k-points, 9×9×9 k-mesh for the density and further k-points of its own for the field's response): 3.7 min on 16 vCPUs (AMD EPYC).", "r²SCAN single point with band energies (8 atoms, 128 k-points, bands at 105 k-points): 22 s on 4 vCPUs (AMD EPYC).", "Together these used 61 vCPU-minutes."]}}